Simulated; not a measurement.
{"formula": "Ti3Fe5As4", "space_group": "Pm", "property": "relaxed structure and formation energy", "method": {"name": "r²SCAN", "program": "dft", "known_error": "On magnetic metals in our tests, it missed measured formation enthalpies by 0.08 eV per atom and volumes by 2% on average. Its competing phases and elements may have used any of our builds. Put on one zero, their energies agreed within 0.13 meV per atom in nine of ten, but about one magnetic run in fifty ended in another state."}, "notes": ["The hull is built from a list of measured and predicted phases of these elements, in the same method. Most of those were relaxed by a learned potential and then loosely by DFT, which in a few left the potential's cell as it was.", "In our tests the cohesive energies of 22 transition metals missed by 0.4 eV per atom on average, and a compound carries its elements' errors in proportion.", "The states at the Fermi level are averaged over about 0.1 eV.", "A label such as Ti1 counts that element's sites, in the structure's order.", "Our list of phases has no other structure of this formula, so none was compared.", "r²SCAN puts the magnetic metals Cr, Fe and Co too low in energy beside many of their compounds, so one that has been made can seem unstable, most of all where that element is among its competing phases. In our tests, the formation energies of CoSb, Co₂P, Zr₂Co, HfCo₂, FeGe, FeSi and Cr₃Si lay about 0.1 to 0.2 eV per atom above measured ones, but those of Pt's alloys with Cr or Fe (CrPt₃, FePt, FePt₃ and Fe₃Pt) lay about as far below.", "In square sheets of Fe in tetrahedra, r²SCAN gives moments that are too large, and often a gap. Real crystals with such sheets are mostly metals, with smaller moments or, as in FeSe and LiFeAs, no magnetic order.", "r²SCAN can give a metal moments that are too large, or that the real one lacks, and can choose the wrong order."], "caution": "Some of these results are doubtful; see the notes after them.", "values": {"formation_energy_eV_per_atom": -0.496, "energy_above_hull_meV_per_atom": 58, "cohesive_energy_eV_per_atom": 4.57, "band_gap_eV": 0.0, "states_at_fermi_level_per_eV_per_atom": 0.43, "unenhanced_sommerfeld_coefficient_mJ_per_K2_per_mol_of_atoms": 1.0, "density_g_per_cm3": 7.12, "volume_Å3_per_atom": 14.05, "magnetic_order": "antiferromagnetic", "kind_of_order_is_decided_in_this_method": false, "net_moment_μB_per_formula_unit": 0.0, "dimensions_of_bonding": 3, "is_polar": true, "nearest_neighbours_Å": {"Fe–As": 2.39, "Ti–As": 2.58}, "neighbours": {"Ti1": "5 As (2 at 2.58, 2 at 2.62 and 1 at 2.63 Å), 6 Fe at 2.85 to 3.10 Å and 4 Ti (2 at 3.15, 1 at 3.37 and 1 at 3.39 Å)", "Ti2": "5 As (1 at 2.58, 2 at 2.60 and 2 at 2.61 Å), 8 Fe at 2.85 to 3.13 Å and 2 Ti at 3.37 and 3.39 Å", "Ti3": "5 As (2 at 2.60, 1 at 2.67 and 2 at 2.68 Å), 6 Fe at 2.81 to 3.12 Å and 2 Ti at 3.15 Å", "Fe1": "4 As (1 at 2.40, 2 at 2.44 and 1 at 2.48 Å), 4 Fe (2 at 2.56 and 2 at 3.07 Å) and 4 Ti (2 at 2.81, 1 at 2.98 and 1 at 3.10 Å) [FeAs₄ tetrahedron, angles 92 to 121°]", "Fe2": "4 As (1 at 2.40, 2 at 2.45 and 1 at 2.57 Å), 4 Fe (2 at 2.57 and 2 at 2.66 Å) and 4 Ti (2 at 2.94, 1 at 3.01 and 1 at 3.13 Å) [FeAs₄ tetrahedron, angles 93 to 120°]", "Fe3": "4 As (3 at 2.43 and 1 at 2.46 Å), 2 Fe at 2.57 Å and 5 Ti (2 at 2.85, 1 at 2.93 and 2 at 2.97 Å) [FeAs₄ tetrahedron, angles 93 to 120°]", "Fe4": "5 As (1 at 2.52, 2 at 2.62 and 2 at 2.63 Å), 5 Fe (2 at 2.66, 1 at 3.01 and 2 at 3.07 Å) and 2 Ti at 3.12 Å", "Fe5": "4 As (2 at 2.39, 1 at 2.43 and 1 at 2.47 Å), 3 Fe (2 at 2.56 and 1 at 3.01 Å) and 5 Ti (2 at 2.85, 2 at 2.97 and 1 at 3.12 Å) [FeAs₄ tetrahedron, angles 93 to 118°]", "As1": "6 Fe at 2.40 to 2.63 Å and 3 Ti (1 at 2.58 and 2 at 2.68 Å)", "As2": "6 Fe at 2.39 to 2.62 Å and 3 Ti (2 at 2.60 and 1 at 2.63 Å)", "As3": "4 Fe (1 at 2.43, 2 at 2.44 and 1 at 2.47 Å) and 5 Ti (2 at 2.58, 2 at 2.61 and 1 at 2.67 Å)", "As4": "5 Fe at 2.43 to 2.52 Å and 4 Ti (2 at 2.60 and 2 at 2.62 Å)"}, "lowest_mixture_of_other_formulas": [{"formula": "TiAs", "space_group": "P6_3/mmc", "share_of_atoms": 0.5, "formation_energy_eV_per_atom": -1.06, "structure_is_from": "the Materials Project"}, {"formula": "Fe14As", "space_group": "P-1", "share_of_atoms": 0.385, "formation_energy_eV_per_atom": -0.029, "structure_is_from": "our own calculations"}, {"formula": "FeAs", "space_group": "Pnma", "share_of_atoms": 0.115, "formation_energy_eV_per_atom": -0.105, "structure_is_from": "the Materials Project"}], "energy_above_that_mixture_meV_per_atom": 58}, "structure": {"cell": {"a": 6.298, "b": 3.553, "c": 7.536, "beta": 89.87}, "sites": [["Ti", "1a", 0, 0, 0], ["Ti", "1a", 0.4975, 0, 0.1637], ["Ti", "1b", 0.0931, 0.5, 0.6639], ["Fe", "1a", 0.412, 0, 0.7745], ["Fe", "1a", 0.9105, 0, 0.3932], ["Fe", "1b", 0.1722, 0.5, 0.2802], ["Fe", "1b", 0.6167, 0.5, 0.4885], ["Fe", "1b", 0.6738, 0.5, 0.8847], ["As", "1a", 0.3091, 0, 0.4679], ["As", "1a", 0.7943, 0, 0.6972], ["As", "1b", 0.2958, 0.5, 0.9746], ["As", "1b", 0.7963, 0.5, 0.1899]], "relaxed_in": "r²SCAN", "before_relaxation": {"source": "a guess, made by putting other elements into another crystal's structure, and relaxing or resizing it with learned potentials", "space_group": "Pm", "cell": {"a": 6.212, "b": 3.739, "c": 7.279, "beta": 92.15}, "sites": [["Ti", "1a", 0, 0, 0], ["Ti", "1a", 0.5002, 0, 0.1522], ["Ti", "1b", 0.0837, 0.5, 0.6432], ["Fe", "1a", 0.4076, 0, 0.7755], ["Fe", "1a", 0.9053, 0, 0.3768], ["Fe", "1b", 0.1768, 0.5, 0.2712], ["Fe", "1b", 0.5879, 0.5, 0.4891], ["Fe", "1b", 0.6679, 0.5, 0.8645], ["As", "1a", 0.2937, 0, 0.4589], ["As", "1a", 0.7902, 0, 0.6841], ["As", "1b", 0.2886, 0.5, 0.9614], ["As", "1b", 0.7922, 0.5, 0.185]]}}, "notes_on_the_results": {"notes": ["DFT reaches this structure both by itself and after a learned potential has taken the relaxation's first steps. No distortion of lower symmetry was looked for, except any that an order of spins or orbitals brings, so the crystal may be unstable against one.", "Through its 5 As, Ti1 shares edges with 6 Ti and 6 Fe, and corners with 4 Ti (Ti–As–Ti 141°) and 12 Fe. Through its 5 As, Ti2 shares edges with 4 Ti and 8 Fe, and corners with 8 Ti (Ti–As–Ti 136 to 141°) and 8 Fe. Through its 5 As, Ti3 shares edges with 4 Ti and 8 Fe, and corners with 4 Ti (Ti–As–Ti 136°) and 12 Fe. Through its 4 to 5 As, each Fe shares edges with 4 to 5 Ti and 3 to 8 Fe, and corners with 5 to 8 Ti and 8 to 11 Fe (Fe–As–Fe 93 to 142°).", "The formation energy is relative to ω-Ti (lower in r²SCAN than its usual form), ferromagnetic bcc Fe and black As (not its usual form).", "The magnetic order is undecided, since the lowest states are too close to rank with confidence.", "Against the structure on which the magnetic orders were first compared, the lowest one's relaxation shifts atoms by up to 0.10 Å."]}, "run_times": {"relaxation_and_ground_state": ["The learned potential PET-OMat, first guess at the structure, which DFT may not use (12 atoms): 9 s on 4 vCPUs (AMD EPYC).", "r²SCAN single point, 2 runs (12 atoms, 60 k-points, spin-polarised): 67 to 77 s each on 4 vCPUs (AMD EPYC).", "r²SCAN relaxation, 7 runs (spin-polarised): from 30 s (12 atoms, 90 k-points, 7 steps) to 1.7 min (24 atoms, 120 k-points, 9 steps) on 16 vCPUs (AMD EPYC), summing to 7.2 min.", "r²SCAN single point (12 atoms, 192 k-points, light settings): 27 s on 4 vCPUs (AMD EPYC).", "r²SCAN single point, 48 runs (spin-polarised): from 11 s (12 atoms, 224 k-points, light settings) to 1.9 min (48 atoms, 56 k-points, light settings) on 16 vCPUs (AMD EPYC), summing to 23 min.", "r²SCAN single point with band energies (24 atoms, 256 k-points, bands at 211 k-points, spin-polarised): 2.8 min on 16 vCPUs (AMD EPYC).", "Together these used 9.0 vCPU-hours."]}}